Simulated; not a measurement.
{"formula": "La2O3", "space_group": "P-3m1", "property": "lattice thermal conductivity", "of": {"temperature_K": 600}, "method": {"name": "the phonons' Boltzmann equation with three-phonon, four-phonon and isotope scattering, and wave-like tunnelling between branches, on forces from r²SCAN", "program": "The DFT code, phono3py 4.13 and FourPhonon 1.3, with our own scripts for the force constants", "known_error": "In our tests near 300 K, some in PBEsol, crystals that were too anharmonic for this method or had imaginary modes came out at 0.3 to 4 times the measured value."}, "notes": ["Wavevectors q are in the reciprocal axes of the conventional cell.", "The remaining notes are on the crystal's structure and ground state.", "The gap in r²SCAN is typically 20 to 30% too narrow, by our tests."], "caution": "Some of these results are doubtful; see the notes after them.", "structure": {"cell": {"a": 3.935, "c": 6.126}, "sites": [["La", "2d", "1/3", "2/3", 0.2461], ["O", "1a", 0, 0, 0], ["O", "2d", "1/3", "2/3", 0.6461]], "relaxed_in": "r²SCAN", "starting_structure": "a calculated one from the Alexandria database"}, "values": {"conductivity_W_per_m_K": null}, "ground_state": {"method": "r²SCAN", "program": "dft", "energy_above_hull_meV_per_atom": 0, "magnetic_order": "none"}, "notes_on_the_results": {"notes": ["The conductivity isn't settled, since at 600 K the calculated widths of its phonons are on average 9.0% of their frequencies, and we trust this perturbation theory only up to 8%. The fitted force constants give no imaginary phonon.", "The solution itself came to 2.04 W/(m K), as a mean over directions. That and the figures below may be far off, and count as no values. In our tests, crystals that were too anharmonic mostly came out at 0.4 to 0.9 times their measured conductivities, but CuI at 4 times. The force constants were fitted to the forces in 114 randomly displaced supercells, with Born charges found by perturbation theory with r²SCAN.", "By direction, the solution came to 2.05 W/(m K) in the plane of a and b, and 2.04 along c.", "The heat capacity is 2.42 MJ/(m³ K). In displacements as large as classical thermal motion's, the cubic forces are 21% of the harmonic ones. The strongest bonds set that figure, which says little of a loosely held atom. Over all the modes, most of which carry little heat, the phonons' widths are on average 9.0% of their frequencies. Four-phonon collisions make 21% of the scattering of those that carry the heat.", "Half of the heat is carried by phonons below 68 cm⁻¹, and nine tenths below 306, in a spectrum that reaches 556. Half is carried by free paths of over 4.2 nm, in modes that hold 2.0% of the heat capacity. Half is carried by phonons that are faster than 2.9 km/s, and half by those that live longer than 1.5 ps. These medians follow whichever modes still carry the heat, so more scattering can raise them.", "By frequency, in steps of 50 cm⁻¹ from zero, the shares of the heat are 37, 27, 12, 5, 6, 2, 5 and 2%, with 3% above 400. By branch, counted from the lowest at each wavevector, the first 6 carry 19, 29, 18, 4, 8 and 3%, and the other 9 together 19%.", "These are the 8 modes with the largest shares of the heat on this mesh of 2,475 wavevectors, each with its number of equivalent wavevectors, its frequency, speed and lifetime, and their joint share: branch 1 at q = (0, 1/15, 1/11), ×6, 23 cm⁻¹, 3.3 km/s, 29 ps, 3.8%; branch 2 at q = (0, 1/15, 1/11), ×6, 28 cm⁻¹, 3.4 km/s, 27 ps, 3.6%; branch 3 at q = (1/15, 0, 0), ×6, 37 cm⁻¹, 5.8 km/s, 6.8 ps, 3.4%; branch 1 at q = (1/15, 0, 0), ×6, 16 cm⁻¹, 3.0 km/s, 18 ps, 2.5%; branch 3 at q = (1/15, 0, 1/11), ×6, 49 cm⁻¹, 5.9 km/s, 5.4 ps, 2.3%; branch 2 at q = (1/15, 0, 0), ×6, 19 cm⁻¹, 3.2 km/s, 13 ps, 2.0%; branch 2 at q = (1/15, 1/15, 1/11), ×12, 37 cm⁻¹, 3.6 km/s, 7.9 ps, 2.0%; branch 3 at q = (0, 0, 1/11), ×2, 22 cm⁻¹, 4.5 km/s, 23 ps, 1.7%. The modes nearest Γ also stand for the longer waves that the mesh misses, so their shares, and those of the lowest frequencies, depend on the mesh. The four-phonon rates are sampled at random, so the lifetime and share of a mode that is scattered mostly that way can be far off.", "It would be 24% higher without four-phonon scattering, the same with one isotope of each element, and the same by relaxation times, which treat every collision as resisting the flow. Tunnelling between modes gives 21% of it, or 0.42 W/(m K), which is left out of the shares of the heat above. Our own correction for the longest sound waves, which phono3py's mesh samples poorly, gives 7% of the conductivity. In grains of 100 nm, whose walls scatter every phonon, it is 1.81 W/(m K), or 89% as much. Of the heat in those grains, tunnelling aside, half is carried below 80 cm⁻¹ and nine tenths below 314, and the lowest three branches carry 61%. With the bulk crystal's tunnelling, the conductivity within such a grain is 1.83 W/(m K) along a, 1.83 along b and 1.78 along c. Tunnelling isn't calculated again for the mean values without four-phonon scattering, with one isotope of each element and in grains, but is held at 0.42 W/(m K).", "By the fitted force constants, the lowest optical mode at Γ is 102 cm⁻¹, moving the atoms mostly perpendicular to c, with 98% of its kinetic energy on La; and the lowest mode of the waves that double the cell, at A, is 61 cm⁻¹, moving the atoms mostly perpendicular to c, with 93% of its kinetic energy on La.", "At 600 K its phonons are strongly damped. Heat then also shifts their frequencies, which is left out, and can change the value by a third or more.", "A separate calculation of its harmonic spectrum, by frozen waves, found no imaginary mode at its own wavevectors.", "The remaining notes are on the crystal's structure and ground state.", "The crystal's relaxation moved far from the starting structure.", "The crystal's relaxation began in space group C2/m with 15 atoms in the primitive cell, and ended within 0.03 Å of the higher symmetry of space group P-3m1."]}, "run_times": {"this_property": ["Drawing of randomly displaced supercells: 1 s on 4 vCPUs (Intel Xeon).", "r²SCAN single point, 118 runs: from 8 s (20 atoms, 2×2×2 k-mesh) to 36 s (30 atoms, 18 k-points) on 4 vCPUs (AMD EPYC), summing to 32 min.", "r²SCAN DFPT permittivity and Born charges with their ground state (5 atoms, 144 k-points, further k-points of its own for the field's response): 11 s on 4 vCPUs (AMD EPYC).", "phono3py and FourPhonon, phonon Boltzmann transport with three-phonon scattering and randomly sampled four-phonon processes, after a fit of force constants to given forces (5 atoms, 2,475 three-phonon q-points): 2.5 min on 16 vCPUs (AMD EPYC).", "Together these used 2.8 vCPU-hours."]}}